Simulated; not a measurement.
{"series": "A molecule breaks one of a surface atom's bonds (the proton's relay: none; the surface: Si(100)-(2×1), with one Cl on each dimer atom; the site: 1; the bond: to *Si (a back bond); the atom's end groups: Cl₃; the atom's bonds to the solid: 1; the earlier steps: 2 × Cl₂; the reacting element: Ge)", "what_changes": "the etchant", "about": "These values are gathered from the members' own records, and the series may have further members that aren't given here. A pair of members is compared in the methods that have both. The methods disagree on it if two put it in opposite orders, each by more than any stated margin, and it's otherwise too close to tell if one is within that margin. Signs are counted likewise. A percentage is null where the mean size is within the margin. Agreement between methods doesn't show that they're right.", "quantities": [{"quantity": "the reaction energy, in eV", "methods_and_checks": [{"for": ["Cl₂"], "about": "Plane-wave PAW DFT on slabs in the DFT code, with no zero-point terms. A learned potential proposed the structures, r²SCAN+rVV10 converged them, and any other method is a single point on those. Where 17 saddles from the same search were set against experiments, mostly for small molecules on silicon and metals, r²SCAN+rVV10's energy from the gas was off by 0.38 eV on average (70% of their mean size), and too low in 16. Against seven measured activation energies of eliminations from silanes, halodisilanes and germanes in the gas, r²SCAN+rVV10 with zero-point terms was off by 0.18 eV on average (8%), and missed our mark on the changes between like reactions (0.28 eV off, or about 100% of their mean size). On those molecules ωB97M-V (7%) and CCSD(T) (5%) met our marks. The highest step of one atom's removal didn't predict the measured activation energies of eight whole etches of Si and SiO₂, and missed our mark. Three of those, all by halogens or their atoms, had a stage for which no path to a stable product was found, and the other five were off by 0.8 eV on average (about 80%). RPBE has no dispersion term, so can put a state that dispersion binds, as it does a large adsorbed molecule, far too high. The methods' agreement is therefore also counted without it."}, {"for": ["HCl"], "about": "Plane-wave PAW DFT on slabs in the DFT code, with no zero-point terms. A learned potential proposed the structures, r²SCAN+rVV10 converged them, and any other method is a single point on those. Where 17 saddles from the same search were set against experiments, mostly for small molecules on silicon and metals, r²SCAN+rVV10's energy from the gas was off by 0.38 eV on average (70% of their mean size), and too low in 16. Against seven measured activation energies of eliminations from silanes, halodisilanes and germanes in the gas, r²SCAN+rVV10 with zero-point terms was off by 0.18 eV on average (8%), and missed our mark on the changes between like reactions (0.28 eV off, or about 100% of their mean size). On those molecules ωB97M-V (7%) and CCSD(T) (5%) met our marks. The highest step of one atom's removal didn't predict the measured activation energies of eight whole etches of Si and SiO₂, and missed our mark. Three of those, all by halogens or their atoms, had a stage for which no path to a stable product was found, and the other five were off by 0.8 eV on average (about 80%). RPBE has no dispersion term, so can put a state that dispersion binds, as it does a large adsorbed molecule, far too high. The methods' agreement is therefore also counted without it. A value “on a cluster” is a hybrid's on the slab, corrected to the named method on a cluster that is cut from it, and so isn't independent of that hybrid's."}], "members": [{"member": "Cl₂", "note": "Its own record lists a doubt. Earlier steps left its group in a pit, and the value includes the relief of any strain there. Its layer is crowded, and the value includes that strain or its relief.", "r²SCAN+rVV10": -3.75, "HSE06-D3(BJ)": -3.54, "rev-vdW-DF2": -3.41, "RPBE": -4.61, "ωB97M-V": -3.63}, {"member": "HCl", "note": "Its own record lists a doubt. Earlier steps left its group in a pit, and the value includes the relief of any strain there. Its layer is crowded, and the value includes that strain or its relief.", "r²SCAN+rVV10": -2.22, "CCSD(T) on a cluster": -2.15, "HSE06-D3(BJ)": -2.01, "rev-vdW-DF2": -2.02, "RPBE": -3.69, "ωB97M-V on a cluster": -2.15}], "agreement": {"margin": 0.03, "all methods but RPBE and CCSD(T) on a cluster and ωB97M-V on a cluster": {"on_each_member's_sign": {"agree": 2, "disagree": 0}, "on_each_pair's_order": {"agree": 1, "disagree": 0}}, "all methods": {"on_each_member's_sign": {"agree": 2, "disagree": 0}, "on_each_pair's_order": {"agree": 1, "disagree": 0}}, "HSE06-D3(BJ) against r²SCAN+rVV10": {"on_each_member's_sign": {"agree": 2, "disagree": 0}, "on_each_pair's_order": {"agree": 1, "disagree": 0}, "mean_difference": 0.21, "mean_absolute_difference_as_percent_of_the_mean_size": 7.0, "mean_absolute_difference_in_changes_between_members_as_percent_of_their_mean_size": 0.0}, "rev-vdW-DF2 against r²SCAN+rVV10": {"on_each_member's_sign": {"agree": 2, "disagree": 0}, "on_each_pair's_order": {"agree": 1, "disagree": 0}, "mean_difference": 0.27, "mean_absolute_difference_as_percent_of_the_mean_size": 9.0, "mean_absolute_difference_in_changes_between_members_as_percent_of_their_mean_size": 9.2}, "RPBE against r²SCAN+rVV10": {"on_each_member's_sign": {"agree": 2, "disagree": 0}, "on_each_pair's_order": {"agree": 1, "disagree": 0}, "mean_difference": -1.17, "mean_absolute_difference_as_percent_of_the_mean_size": 39.0, "mean_absolute_difference_in_changes_between_members_as_percent_of_their_mean_size": 39.9}}}]}